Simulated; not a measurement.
{"formula": "Cs2MnNp2Se6", "space_group": "C2/m", "property": "electric field gradients and quadrupole couplings", "method": {"name": "r²SCAN+rVV10", "program": "dft", "known_error": "In our tests on 74 crystals, none a known magnet or with a U, 83 quadrupole couplings lay typically 10% from the measured ones, but small ones can be far off, and in four salts with nearly degenerate d orbitals Fe's Mössbauer splittings were mostly 1.6 to 3 times too large."}, "notes": ["The gradients are for atoms at rest. Vzz is the tensor's principal value of largest size. A coupling is the size of eQVzz/h, for the isotope's tabulated quadrupole moment Q (Stone, IAEA, INDC(NDS)-0833, 2021). A site's number counts its element's sites in the structure's order.", "Spin–orbit coupling is left out, which can move the gradients at and beside Np. In our tests it moved some heavy elements' by next to nothing, and Bi's in Bi₂Se₃ by over half.", "The gradients are those of the magnetic state, whose order, uneven filling of the orbitals or slight distortion can give a site a gradient or an asymmetry that the structure's symmetry forbids. Where it makes a site's atoms differ, the largest is given. An NQR line leaves out the hyperfine field of that order, which would split it.", "The remaining notes are on the crystal's structure and ground state.", "A partly filled 5f shell has several states in r²SCAN, and a calculation can end in one that is up to 0.1 eV per atom above the lowest, with another gap and another ranking of the magnetic orders.", "The ground state's moments on neptunium are the spins alone, without the orbital moments that spin–orbit coupling brings. The real moments on neptunium, and their order, may be quite different, or they may vanish.", "r²SCAN puts the filled 5f levels of neptunium too high and the empty ones too low, so the real gap may be much wider than r²SCAN's.", "r²SCAN+rVV10 can choose the wrong magnetic order, or give one to a crystal that really has none."], "values": {"sites": {"Cs": {"Vzz_1e21_V_per_m2": -12.5, "asymmetry": 0.0, "isotope": "133Cs", "quadrupole_coupling_size_MHz": 1.03, "highest_NQR_line_MHz": 0.221}, "Mn": {"Vzz_1e21_V_per_m2": 0.62, "asymmetry": 0.32, "Vzz_axis": "at 48° to its shortest bond (to Se)", "isotope": "55Mn", "quadrupole_coupling_size_MHz": 4.98, "highest_NQR_line_MHz": 1.47}, "Np": {"Vzz_1e21_V_per_m2": null}, "Se1": {"Vzz_1e21_V_per_m2": 4.42, "asymmetry": 0.11}, "Se2": {"Vzz_1e21_V_per_m2": 4.19, "asymmetry": 0.14}}}, "structure": {"cell": {"a": 7.095, "b": 12.212, "c": 8.802, "beta": 105.43}, "sites": [["Cs", "4g", 0, 0.1662, 0], ["Mn", "2c", 0, 0, 0.5], ["Np", "4h", 0, 0.333, 0.5], ["Se", "4i", 0.2684, 0, 0.3197], ["Se", "8j", 0.2253, 0.1635, 0.6813]], "relaxed_in": "r²SCAN+rVV10", "starting_structure": "a calculated one from the Alexandria database"}, "ground_state": {"method": "r²SCAN+rVV10", "program": "dft", "energy_above_hull_meV_per_atom": 47, "magnetic_order": "antiferromagnetic"}, "notes_on_the_results": {"notes": ["In 10²¹ V/m², Vzz comes out as +11.0 (asymmetry 0.04) at Np. That isn't given as a value, since the f shell may be partly filled, and this calculation can't be relied on for which of its orbitals are filled.", "By Löwdin's projections, Mn's d orbitals hold 5.32 electrons, and dxy + dx²−y² − (dxz + dyz)/2 − dz² is +0.03, with z along the axis of Vzz. These counts move charge from anions to cations, so they compare only between sites with like neighbours, and to about 0.03 electron. A positive imbalance makes Vzz more positive, but uneven p orbitals, which aren't counted, often outweigh it."]}, "run_times": {"this_property": ["r²SCAN+rVV10 single point with electric field gradients (22 atoms, 64 k-points, spin-polarised): 7.5 min on 16 vCPUs (Intel Xeon).", "r²SCAN+rVV10 single point (22 atoms, 64 k-points, spin-polarised): 6.9 min on 16 vCPUs (Intel Xeon).", "Together these used 3.8 vCPU-hours."]}}